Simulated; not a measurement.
{"formula": "Cu3AuF8", "space_group": "P-1", "property": "Bader charges", "method": {"name": "r²SCAN+U (U = 3 eV on Cu), with Bader's analysis of the density", "program": "our DFT code", "known_error": "In our tests on over 100 crystals, our DFT code's and VASP's mean charges of an element differed by 0.01 e in the median, and by about 0.3 e at most, in perchlorates, where our DFT code's match a calculation with all the electrons."}, "notes": ["Sites are numbered by element in the order of the structure's list, and are given only where an element's atoms differ by 0.05 e or more.", "A Bader charge is not an oxidation state: in a salt it's usually smaller, and in an alloy it also counts how the atoms share the space.", "Our own script averages the atoms' charges, and gives any maximum of the density on a bond between two like atoms of a non-metal or metalloid to those atoms.", "The values leave out spin–orbit coupling.", "The remaining notes are on the crystal's structure and ground state.", "With spin–orbit coupling a gap in r²SCAN+U is usually too narrow, so it needn't be nearer the real one than the gap without.", "r²SCAN+U can choose the wrong magnetic order, or give one to a crystal that really has none.", "Where Cu is beyond divalent, the gap and the moments can be false: r²SCAN with a U gave both to LaCuO₃, whose films are paramagnetic metals (Wang et al., arXiv:2504.07369, 2025)."], "caution": "The crystal's structure or ground state is in some doubt; see the notes after the results.", "values": {"mean_charges_e": {"Cu": 1.43, "Au": 1.24, "F": -0.69}, "charges_of_unlike_sites_e": {"F1": -0.72, "F2": -0.67, "F3": -0.64, "F4": -0.73}, "mean_basin_volumes_Å3": {"Cu": 9.7, "Au": 19.6, "F": 13.7}}, "structure": {"cell": {"a": 5.392, "b": 5.345, "c": 5.976, "alpha": 105.6, "beta": 87.63, "gamma": 106.86}, "sites": [["Cu", "1a", 0, 0, 0], ["Cu", "2i", 0.2622, 0.5313, 0.8442], ["Au", "1f", -0.5, 0, 0.5], ["F", "2i", 0.1576, 0.7697, 0.1106], ["F", "2i", 0.2082, 0.7735, 0.6823], ["F", "2i", 0.3006, 0.2861, 0.5629], ["F", "2i", 0.3106, 0.2921, 0.0273]], "relaxed_in": "r²SCAN+U (U = 3 eV on Cu)", "starting_structure": "a calculated one from the Alexandria database"}, "ground_state": {"method": "r²SCAN+U", "program": "our DFT code", "energy_above_hull_meV_per_atom": 65, "magnetic_order": "antiferromagnetic"}, "notes_on_the_results": {"notes": ["The remaining notes are on the crystal's structure and ground state.", "The crystal's relaxation moved far from the starting structure.", "The ground state's band edges weren't searched for again with spin–orbit coupling, so its gap with that may be too wide.", "The crystal has moments on Au, which has no U, and in our tests on such compounds the gap in r²SCAN+U was typically a third of HSE06's."]}, "run_times": {"this_property": ["Our DFT code, r²SCAN+U single point with Bader charges (24 atoms, 140 k-points, spin-polarised): 60 s on 16 vCPUs (AMD EPYC)."]}}